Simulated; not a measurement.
{"fragment": "CH2", "formula": "CH2", "face": "tetragonal MoSi₂(110)", "about": "Part of a network of reactions for the thermal atomic layer deposition of MoSi2 on itself. The slab was cut from the crystal at rev-vdW-DF2's lattice (a = 3.215, c = 7.867 Å), and is 6.8 Å thick, with its lowest 50% of atoms held and Mo and Si outermost. In rev-vdW-DF2 its surface energy is 8% above that of the lowest face that was tried, (112), at chemical potentials midway between those of the film's equilibria with its two neighbouring solids. In rev-vdW-DF2's tests of this slab with Cl, CO and an adatom, a finer k-mesh than the energies' moved an energy of adsorption by up to 0.005 eV (0.2%), a wider cell (where the site was the same) by 0.007 eV (0.3%), and more held layers by 0.04 eV (2.1%), where the percentages are of those energies' mean size. The film is taken to be this form of the crystal, though it may grow in another, or be amorphous.", "method": "Plane-wave PAW DFT. rev-vdW-DF2 made the structures and vibrations, from starts that learned potentials proposed, and r²SCAN+rVV10, optB88-vdW and RPBE are single points on those structures. optB88-vdW is close kin to rev-vdW-DF2, so their agreement shows little, and RPBE has no dispersion, so it binds large fragments too weakly. A star marks what is adsorbed. Each fragment is alone in its cell on a clean face, where a film that grows is crowded and rough. Energies are electronic, with no zero-point energy unless they say so. The slab is Mo28Si56, with its lowest 42 atoms held, in a cell of 1.25 nm² by 22.5 Å, with a dipole correction. Its k-mesh is 2×2 shifted for structures and 3×3 for energies, which are extrapolated from a Gaussian smearing of 0.2 eV. Each energy had a search for lower electronic states. rev-vdW-DF2's also tested for a magnet, and the other methods have spin only where it found one. Free molecules and solids were relaxed in rev-vdW-DF2 too, in cells and meshes of their own, and each method has one cutoff for them and the slab. Atoms count as bonded within 1.22 times the sum of their covalent radii plus 0.1 Å, and hollows of different stacking aren't told apart. Wavenumbers are with the slab held still, so by the reduced mass the stretch of a bond to one of its atoms is too low, by up to about half where that atom is much the lighter.", "search": "The learned potential PET-MAD relaxed 32 starts, which were made by docking it at random sites. It then tried 16 changes to the lowest. Another learned potential relaxed 96 more starts. DFT relaxed 5 of the proposed structures.", "known_errors": ["Against 9 binding energies of H, O and small molecules on Ru, Rh and Ir, derived from measurements, the mean absolute error was 0.33 eV (29% of the mean size) in rev-vdW-DF2, 0.49 (43%) in r²SCAN+rVV10, 0.33 (29%) in optB88-vdW and 0.29 (25%) in RPBE. In rev-vdW-DF2, all of them were too strong. RPBE's error is mostly that of NH₃ and two alkanes, which it binds too weakly or not at all. In rev-vdW-DF2, 7 differences between them of over 0.2 eV (0.61 on average) were 25% off, and 100% had the right sign. So rev-vdW-DF2 missed our pass mark (0.2 eV and 25%, with differences under 50% off and 85% right in sign). Trends between faces are barely tested. No measured case had a halogen, a precursor or a large ligand, or was on Mo or a compound.", "A random 75 early fragments were searched again, about three times as hard and from another seed. In rev-vdW-DF2 that found a state over 0.1 eV lower (3% of a mean formation energy) in 6 of them, by at most 0.8 eV. The larger ones among them had had about 50 to 65 starts on PET-MAD, where later ones have 112."], "formation_energy_eV": {"reaction": "CH4(g) → CH2* + H2(g)", "rev-vdW-DF2": 0.57, "r²SCAN+rVV10": 0.59, "optB88-vdW": 0.62, "RPBE": 1.05, "range": "0.48 eV, 68% of their mean size (0.05 eV without RPBE)", "signs": "agree"}, "in_rev-vdW-DF2": {"bonded": "C to 1 Mo and 2 Si; H to 1 Mo", "bonds_to_the_slab_Å": {"C1–Si(s)": [1.94, 1.94], "C1–Mo(s)": [2.41], "H3–Mo(s)": [2.0]}, "own_bonds_Å": {"C1–H2": 1.1, "C1–H3": 1.19}, "bader_charge_e": -1.35, "bader_charges_e": {"C1": -1.36, "H2": 0.07, "H3": -0.06}, "work_function_eV": {"clean": 4.45, "with_it": 4.29}, "d_band_centre_of_the_bonded_atoms_when_clean_eV": -0.11, "largest_move_of_a_slab_atom_Å": 0.1, "wavenumbers_cm-1": "287 421 560 582 699 800 1489 2051 2987", "poses_and_their_eV_above_it_on_the_structures_mesh": [["C to 1 Mo and 2 Si; H to 1 Mo", 0.0], ["C to 1 Mo and 1 Si", 0.22], ["C to 1 Mo and 2 Si; H to 1 Mo", 0.31]], "structure_Å": "C1 0.00 0.00 1.36; H2 -0.09 -0.48 2.34; H3 0.22 1.11 1.74; Si(s) 1.24 -0.68 0.04; Si(s) -1.41 -0.17 0.04; Mo(s) 0.36 1.89 -0.09"}, "run_times": ["a search for a fragment's poses with the learned potential PET-MAD (87 atoms): 109 s on 16 vCPUs (AMD EPYC).", "relaxations with a learned potential, and not DFT (87 atoms): 9 s on one shared H100.", "rev-vdW-DF2 relaxation of a slab, 6 runs (84 to 87 atoms): 23 to 370 s each on 16 vCPUs (AMD EPYC, Intel Xeon).", "rev-vdW-DF2 single point on a slab, with a search for lower electronic states, 3 runs (84 to 87 atoms): 35 to 324 s each on 16 vCPUs (AMD EPYC, Intel Xeon).", "r²SCAN+rVV10 single point on a slab, with a search for lower electronic states, 2 runs (84 to 87 atoms): 142 to 251 s each on 16 vCPUs (AMD EPYC, Intel Xeon).", "optB88-vdW single point on a slab, with a search for lower electronic states, 2 runs (84 to 87 atoms): 63 to 114 s each on 16 vCPUs (Intel Xeon).", "RPBE single point on a slab, with a search for lower electronic states, 2 runs (84 to 87 atoms): 42 to 101 s each on 16 vCPUs (Intel Xeon).", "rev-vdW-DF2 force constants of an adsorbate by finite differences in the DFT code (87 atoms): 349 s on 16 vCPUs (Intel Xeon)."]}